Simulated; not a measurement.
{"formula": "MoRhCu", "space_group": "Imm2", "property": "optical response and colour of a metal", "method": {"name": "r²SCAN", "program": "dft", "known_error": "In our tests on 21 metals, its reflectance near 633 nm missed the measured one by 4 percentage points in the median, but by 19 to 28 in copper, TiN and AuAl₂, and in an earlier test by 38 in VN."}, "notes": ["The spectrum is that of independent particles, without local fields or spin–orbit coupling. The free electrons' damping isn't calculated, but taken as 0.1 eV. The transitions between bands are smeared by 0.1 eV, and their lifetimes, which would smooth peaks and dips, are left out.", "A reflectance is a flat surface's at normal incidence, and the colour is that of its mirror reflection in daylight. They and ε are means over polarisations. The film is free-standing and has that mean ε, and the sunlight is AM1.5G. The sphere is far smaller than the wavelength, and a value for a range is a mean over photon energy. The dip is the lowest clear local minimum from 390 to 750 nm, and its place is only rough.", "r²SCAN puts the filled d bands of Cu too high, so any transitions from them begin too low, in a true metal by some tenths of an eV.", "The lowest plasmon is taken as the first energy at which ε₁ rises through zero with an ε₂ under 2, or under 5 if that zero is sharp. The strongest peak of energy loss can lie far higher. Over 8 eV ε₁ often grazes zero, so the plasmon can be many eV wide, and another zero could have counted. Its energy hasn't been tested against measurement."], "values": {"unscreened_plasma_energy_of_free_electrons_eV": 5.51, "least_unscreened_plasma_energy_over_polarisations_eV": 4.19, "polarisation_of_plasmon_and_onset": "along a", "lowest_plasmon_eV": 11.91, "interband_onset_eV": null, "reflectance_percent": {"450 nm": 59, "550 nm": 60, "633 nm": 57, "650 nm": 58}, "permittivity_at_633_nm": {"ε1": 6.4, "ε2": 30}, "dip_in_reflectance": {"wavelength_nm": 630, "reflectance_percent": 57}, "interband_ε2": {"0.5 eV": 52, "0.75 eV": 56, "1 eV": 47, "1.25 eV": 37, "1.5 eV": 28, "2 eV": 31, "3 eV": 28, "5 eV": 9.4}, "colour_CIELAB": {"L*": 82, "a*": -1, "b*": 0, "C*": 1}, "sunlight_absorbed_by_an_opaque_piece_percent": 37, "daylight_through_a_10_nm_film_percent": 13, "width_of_hyperbolic_range_eV": 0.0, "absorption_of_a_small_sphere_in_water_um2_per_um3": {"400 to 700 nm": 8.6, "700 to 1350 nm": 3.9}, "mean_interband_ε2_from_800_to_2500_nm": 44}, "structure": {"cell": {"a": 2.723, "b": 3.775, "c": 7.924}, "sites": [["Mo", "2a", 0, 0, 0], ["Rh", "2a", 0, 0, 0.3308], ["Cu", "2a", 0, 0, 0.6664]], "relaxed_in": "r²SCAN", "starting_structure": "a calculated one from the Alexandria database"}, "ground_state": {"method": "r²SCAN", "program": "dft", "energy_above_hull_meV_per_atom": 82, "magnetic_order": "none"}, "notes_on_the_results": {"notes": ["The free electrons' plasma energy is 5.51 eV (6.5 along a, 5.6 along b and 4.2 along c). The plasmon is given for light polarised along a, where the crystal conducts best. That polarisation's ε₁ first rises through zero at 1.57 eV, but with an ε₂ of 26 that is too damped to count as a plasmon. The lowest zero that is sharp, or has little loss, is the plasmon at 11.91 eV.", "Up to 8 eV, the mean ε₂ of the transitions between bands has a local peak of 56 at 0.8 eV. For light polarised along a, the ε₂ of the transitions between bands is already over 1 at 0.3 eV, the lowest energy that is looked at, so no onset is given. A clear window, in which it stays under 1 just above the plasmon, is looked for only where the plasmon lies under 5 eV.", "At 633 nm, depending on the polarisation, it reflects 58% along a, 54% along b and 60% along c, a contrast of 6 points.", "The absorption of a small sphere of it in water has no strong, clear peak between 0.5 and 5 eV, but rises to 53 μm² per μm³ by 5 eV. The sphere's plasmon needs ε₁ near −3.5 and a small ε₂.", "From 0.50 eV to 1.57 eV, ε₁ is negative for one polarisation and positive for another, and that is the widest of several such stretches. But to count as hyperbolic it has to be larger in size than ε₂ in both, and no such range is 0.05 eV wide. Within that stretch it comes nearest at 0.68 eV, where ε is −36 + 76i along a, −41 + 66i along b and 27 + 45i along c."]}, "run_times": {"this_property": ["r²SCAN single point with independent-particle optics (3 atoms, 1,536 k-points, 768-point k-mesh for the optics, 50 bands, k·p interpolation between the k-points): 45 s on 4 vCPUs (AMD EPYC)."]}}